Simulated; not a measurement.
{"reaction": "TaCl4(NHEt) → TaCl4(NH2) + C2H4", "what": "Loss of an alkene from NHEt in tetrachloro(ethylamido)tantalum, in the gas", "ligands": {"NHEt": "ethylamido", "NH2": "amido"}, "about": "Each species is calculated as one uncharged molecule in vacuum, in its lowest form found, whatever its form in a real solid, liquid or vapour. Molecules are chosen to fill series, and some have never been made.", "series": ["Loss of an alkene from X in TaCl4X, in the gas"], "method": {"program": "Our DFT code, in Gaussian basis sets, with all electrons and scalar relativity (X2C).", "structures": "Shapes, conformers and spins were searched with the learned potential OrbMol-v2. The lowest few of each spin were then relaxed in PBE0-D3(BJ), which also gave the harmonic vibrations. That used x2c-TZVPPall on C and H, and the energies' basis on other atoms.", "energies": "Single points on those structures, each with a search for lower electronic states, in x2c-TZVPPall (quadruple zeta from K on) with added diffuse functions, and with no counterpoise correction. Open shells are unrestricted, and so is a singlet where that lowers it. Each species has the spin that is lowest in ωB97M-V, which is the main method. ωB97M(2) is a double hybrid.", "CCSD(T)": "On restricted Hartree–Fock orbitals, in x2c-TZVPPall, plus MP2's change on going to x2c-QZVPPall with added diffuse functions. Hf to Hg instead have cc-pwCVTZ-PP and cc-pwCVQZ-PP, with core potentials. The valence is correlated, with any shells just under it, and the rest is frozen. It isn't extrapolated to a complete basis.", "ωB97M-V in PySCF": "A repeat in a second code, PySCF, on the same structures, in def2-TZVPPD, which has core potentials beyond Kr and otherwise no relativity.", "thermal_terms": "An ideal gas at 1 bar, of rigid rotors with PBE0-D3(BJ)'s unscaled harmonic vibrations. The entropy of modes under about 100 cm⁻¹ is damped by Grimme's formula. Only one conformer counts, so entropies and free energies of floppy molecules are rough. All the methods share these terms, and the spin–orbit shift.", "charges_and_bond_orders": "Intrinsic charges and spin populations come from our DFT code's own form of intrinsic atomic orbitals, and bond orders are Wiberg–Mayer indices in similar orbitals.", "spin_orbit_coupling": "Its shift is that of self-consistent two-component PBE0, in a triple-zeta basis with spin–orbit core potentials on heavy atoms. A light degenerate radical has its first-order lowering instead, and a free F, Cl or Br atom has its hydride's shift plus that lowering (an atom's from our DFT code's built-in PBE atom)."}, "check_against_measurements": "This kind of step is unchecked, as the check had no such case. On 16 measured enthalpies of reductive elimination (of H2, CH4, SiH4 or a halogen, mostly from groups 13 and 14), ωB97M-V is off by a mean of 11 kJ/mol (3.7%), and passes the marks that were set beforehand.", "check_of_the_search": "Of 139 random reactions that were searched again, with 2.5 times the effort and other random starts, 0 of 263 species and 2 of 32 saddles came out over 4 kJ/mol lower. The largest fall in a barrier was 41 kJ/mol (13%). The reaction enthalpies moved by a mean of 0.1 kJ/mol (0.04%). That leaves out 1 whose repeat hadn't ended.", "products_less_reactants": {"enthalpy_at_298_K_kJ_per_mol": {"ωB97M-V": 72.7, "PBE0-D3(BJ)": 88.0, "r²SCAN-D4": 77.4, "ωB97M(2)": 78.7, "CCSD(T)": 73.6, "ωB97M-V in PySCF": 74.0}, "agreement": "The 6 values agree on its sign. They span 15 kJ/mol, or 21% of ωB97M-V's.", "its_parts_kJ_per_mol": {"ωB97M-V electronic energy": 84.9, "spin–orbit shift": 0.0, "PBE0-D3(BJ) zero-point energy": -14.9, "heating to 298 K": 2.6}, "PBE0-D3(BJ)_entropy_at_298_K_J_per_mol_K": 151, "ωB97M-V_Gibbs_energy_at_1_bar_kJ_per_mol": {"298 K": 28, "500 K": -5, "700 K": -38}, "D3(BJ)_dispersion's_part_of_PBE0's_value_kJ_per_mol": 12.3}, "barrier": {"path": "One step, in the reactant's spin, in which a hydrogen moves from the alkyl group's second carbon to the ligand's donor atom, whose bond to that group breaks. No other mechanism was searched, and one may be faster.", "search": "It's the lowest found in 24 tries with the learned potential OrbMol-v2, refined in PBE0-D3(BJ). It was followed downhill to both sides in PBE0-D3(BJ) too.", "check_against_measurements": "This kind of step is unchecked, as the check had no such case. A check on 9 measured activation energies (of β-hydride elimination from alkyls of B, Al and Ga, and of the decay of SiH4, Si2H6 and GeH4) missed its marks, as only 5 gave a saddle in PBE0. With ωB97M-V added for such saddles, 9 of the same cases give one, and ωB97M-V is off by a mean of 10 kJ/mol (6.3%), and most on Si2H6, whose saddle lies under its products. Its changes between like molecules are 83% off, and too few are clear for a verdict.", "from_the_separate_reactants_to_the_saddle_without_tunnelling": {"enthalpy_at_298_K_kJ_per_mol": {"ωB97M-V": 273.4, "PBE0-D3(BJ)": 278.4, "r²SCAN-D4": 268.5, "ωB97M(2)": 273.0, "CCSD(T)": 274.6, "ωB97M-V in PySCF": 273.9}, "agreement": "The 6 values agree on its sign. They span 10 kJ/mol, or 4% of ωB97M-V's.", "its_parts_kJ_per_mol": {"ωB97M-V electronic energy": 295.6, "spin–orbit shift": 0.0, "PBE0-D3(BJ) zero-point energy": -23.8, "heating to 298 K": 1.5}, "PBE0-D3(BJ)_entropy_at_298_K_J_per_mol_K": 9, "ωB97M-V_Gibbs_energy_at_1_bar_kJ_per_mol": {"298 K": 271, "500 K": 268, "700 K": 265}, "D3(BJ)_dispersion's_part_of_PBE0's_value_kJ_per_mol": -2.9}, "saddle_in_PBE0-D3(BJ)": {"imaginary_wavenumber_cm⁻¹": 976, "breaking": [{"bond": "C–H", "length_Å": 1.237, "order": 0.5}, {"bond": "N–C", "length_Å": 2.407, "order": 0.17}], "forming": [{"bond": "N–H", "length_Å": 1.783, "order": 0.11}], "moving_hydrogen's_intrinsic_charge_e": 0.34, "centre's_intrinsic_charge_e": 1.33, "atoms_Å": "Ta 0.000 0.000 0.000; Cl 0.514 1.641 -1.632; Cl 2.320 0.109 0.530; Cl -0.364 -0.574 2.222; Cl -2.202 0.721 -0.125; C 2.711 -2.308 -1.802; C 1.839 -1.511 -2.522; N 0.020 -1.547 -0.946; H 1.697 -2.130 -1.116; H 3.510 -1.844 -1.238; H 2.765 -3.369 -2.008; H 1.123 -1.937 -3.213; H 1.845 -0.429 -2.428; H -0.566 -2.311 -1.252"}}, "rates": {"method": "Transition-state theory for this one path, with no tunnelling or recrossing. It's capped where the step or its reverse would outrun the collisions of hard spheres 5 Å across. It's the forward rate alone, in the high-pressure limit, so a small molecule at a reactor's pressure can be far slower, and a surface far faster. The rates aren't checked against measurements, and an error of 10 kJ/mol changes one 8-fold at 300 °C. The methods share their entropies, whose error can be tenfold too, and isn't in the spread.", "200 °C": {"log10_of_the_rate_per_s": {"ωB97M-V": -16.7, "PBE0-D3(BJ)": -17.2, "r²SCAN-D4": -16.1, "ωB97M(2)": -16.6, "CCSD(T)": -16.8}, "spread_across_methods_in_powers_of_ten": 1.1, "in_ωB97M-V": {"set_by": "the saddle", "ΔH_kJ_per_mol": 275, "log10_of_the_prefactor_of_exp(−ΔH/RT)_per_s": 13.7}}, "300 °C": {"log10_of_the_rate_per_s": {"ωB97M-V": -11.3, "PBE0-D3(BJ)": -11.7, "r²SCAN-D4": -10.8, "ωB97M(2)": -11.2, "CCSD(T)": -11.4}, "spread_across_methods_in_powers_of_ten": 0.9, "in_ωB97M-V": {"set_by": "the saddle", "ΔH_kJ_per_mol": 276, "log10_of_the_prefactor_of_exp(−ΔH/RT)_per_s": 13.9}}, "400 °C": {"log10_of_the_rate_per_s": {"ωB97M-V": -7.5, "PBE0-D3(BJ)": -7.8, "r²SCAN-D4": -7.1, "ωB97M(2)": -7.4, "CCSD(T)": -7.6}, "spread_across_methods_in_powers_of_ten": 0.8, "in_ωB97M-V": {"set_by": "the saddle", "ΔH_kJ_per_mol": 276, "log10_of_the_prefactor_of_exp(−ΔH/RT)_per_s": 14.0}}}, "species": [{"species": "TaCl4(NHEt)", "name": "tetrachloro(ethylamido)tantalum", "formula": "C2H6Cl4NTa", "spin": "singlet", "starts_relaxed": {"by the learned potential": 32, "by DFT, until clearly higher": 2}, "in_PBE0-D3(BJ)": {"bonds_to_the_centre": [{"ligand": "Cl", "count": 2, "distances_Å": {"Ta–Cl": 2.292}, "bond_order": 0.96, "relaxed_force_constant_N_per_m": 235, "ligand's_intrinsic_charge_e": -0.31}, {"ligand": "Cl", "count": 1, "distances_Å": {"Ta–Cl": 2.317}, "bond_order": 0.94, "relaxed_force_constant_N_per_m": 217, "ligand's_intrinsic_charge_e": -0.31}, {"ligand": "Cl", "count": 1, "distances_Å": {"Ta–Cl": 2.33}, "bond_order": 0.91, "relaxed_force_constant_N_per_m": 207, "ligand's_intrinsic_charge_e": -0.34}, {"ligand": "NHEt", "count": 1, "distances_Å": {"Ta–N": 1.929}, "bond_order": 1.19, "relaxed_force_constant_N_per_m": 389, "ligand's_intrinsic_charge_e": -0.11}], "angles_degrees": {"Cl–Ta–Cl": [91, 125, 176], "Cl–Ta–N": [88, 117]}, "centre's_charge_e": {"intrinsic": 1.39, "Bader": 2.64}, "dipole_moment_D": 3.34, "highest_filled_level_eV": -8.21, "orbital_gap_eV": 4.99, "zero_point_energy_kJ_per_mol": 231.4, "entropy_at_298_K_J_per_mol_K": 474, "strongest_harmonic_infrared_bands_[cm⁻¹,km/mol]": [[361, 168], [392, 129], [540, 67], [1139, 149], [1385, 52]], "atoms_Å": "Ta 0.000 0.000 0.000; Cl -0.626 2.084 -0.721; Cl 2.221 0.656 0.096; Cl 0.082 -0.683 2.187; Cl -2.191 -0.772 -0.186; C 2.401 -2.854 -1.275; C 1.730 -1.707 -2.005; N 0.494 -1.285 -1.352; H 2.676 -2.552 -0.264; H 3.307 -3.159 -1.802; H 1.739 -3.720 -1.206; H 1.486 -1.996 -3.031; H 2.400 -0.851 -2.061; H -0.284 -1.868 -1.632"}}, {"species": "TaCl4(NH2)", "name": "amidotetrachlorotantalum", "formula": "H2Cl4NTa", "spin": "singlet", "starts_relaxed": {"by the learned potential": 24, "by DFT, until clearly higher": 3}, "in_PBE0-D3(BJ)": {"bonds_to_the_centre": [{"ligand": "Cl", "count": 2, "distances_Å": {"Ta–Cl": 2.282}, "bond_order": 0.99, "relaxed_force_constant_N_per_m": 246, "ligand's_intrinsic_charge_e": -0.29}, {"ligand": "Cl", "count": 2, "distances_Å": {"Ta–Cl": 2.318}, "bond_order": 0.94, "relaxed_force_constant_N_per_m": 218, "ligand's_intrinsic_charge_e": -0.32}, {"ligand": "NH2", "count": 1, "distances_Å": {"Ta–N": 1.941}, "bond_order": 1.16, "relaxed_force_constant_N_per_m": 405, "ligand's_intrinsic_charge_e": -0.18}], "angles_degrees": {"Cl–Ta–Cl": [92, 121, 171], "Cl–Ta–N": [85, 86, 119]}, "centre's_charge_e": {"intrinsic": 1.4, "Bader": 2.66}, "dipole_moment_D": 2.25, "highest_filled_level_eV": -8.74, "orbital_gap_eV": 5.41, "zero_point_energy_kJ_per_mol": 82.4, "entropy_at_298_K_J_per_mol_K": 406, "strongest_harmonic_infrared_bands_[cm⁻¹,km/mol]": [[364, 159], [401, 126], [524, 156], [710, 91], [3587, 88]], "atoms_Å": "Ta 0.000 0.000 0.000; Cl -1.663 -0.964 -1.230; Cl 1.634 -0.721 -1.478; Cl 0.573 2.189 -0.295; Cl -1.458 0.521 1.727; N 0.943 -1.061 1.323; H 0.654 -1.136 2.286; H 1.775 -1.595 1.121"}}, {"species": "C2H4", "name": "ethylene", "formula": "C2H4", "smiles": "C=C", "spin": "singlet"}], "run_times": ["search over shapes, conformers and spins, with the learned potential OrbMol-v2, 3 runs (6 to 14 atoms): 14 to 84 s each on 4 vCPUs (AMD EPYC, Intel Xeon).", "PBE0-D3(BJ) relaxations and vibrations, in our DFT code, 2 runs (8 to 14 atoms): 350 to 568 s each on 8 vCPUs (AMD EPYC).", "single points in four functionals, with PBE0's charges and bond orders, in our DFT code, 3 runs (8 to 14 atoms): 60 to 184 s each on 8 vCPUs (AMD EPYC).", "PBE0-D3(BJ) relaxations and vibrations, in our DFT code (6 atoms): 10 s on 4 vCPUs (AMD EPYC).", "single points in four functionals, with PBE0's charges and bond orders, in our DFT code (6 atoms): 17 s on 4 vCPUs (AMD EPYC).", "PBE0 single points without and with spin–orbit coupling, in our DFT code, 2 runs (14 atoms): 24 s each on 8 vCPUs (AMD EPYC, Intel Xeon).", "CCSD(T) in a triple-zeta basis, and MP2 in a quadruple-zeta one, in our DFT code, 2 runs (14 atoms): 268 to 320 s each on 32 vCPUs (AMD EPYC).", "PBE0 single points without and with spin–orbit coupling, in our DFT code, 2 runs (6 to 8 atoms): 3 to 10 s each on 4 vCPUs (AMD EPYC).", "CCSD(T) in a triple-zeta basis, and MP2 in a quadruple-zeta one, in our DFT code (8 atoms): 55 s on 16 vCPUs (AMD EPYC).", "CCSD(T) in a triple-zeta basis, and MP2 in a quadruple-zeta one, in our DFT code (6 atoms): 5 s on 4 vCPUs (AMD EPYC).", "search for the saddle point, with the learned potential OrbMol-v2 (14 atoms): 178 s on 4 vCPUs (Intel Xeon).", "PBE0-D3(BJ) saddle search and vibrations, in our DFT code (14 atoms): 1,533 s on 8 vCPUs (AMD EPYC)."]}